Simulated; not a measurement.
{"formula": "Zn(H2PO4)2·2H2O", "space_group": "P2_1/c", "property": "effective masses", "method": {"name": "r²SCAN+rVV10 without spin–orbit coupling or phonons, as the bare bands' conductivity masses, averaged over each edge's carriers at 300 K", "program": "The DFT code and BoltzTraP2 26.3.1", "known_error": "We have no test on bands as narrow as its holes', whose masses depend strongly on the functional, and whose real carriers often hop as small polarons, while in our tests the electrons' masses of 12 semiconductors were 8% off HSE06's."}, "notes": ["The layers lie in the bc plane.", "A carrier's mass is the harmonic mean over directions.", "The distance to the next band is the least at one k-point, among the states within 0.1 eV of the edge.", "Coordinates of k are in the reciprocal axes of the conventional cell.", "The remaining notes are on the crystal's structure and ground state.", "The gap in r²SCAN+rVV10 is typically 20 to 30% too narrow, by our tests."], "caution": "The crystal's structure or ground state is in some doubt; see the notes after the results.", "structure": {"cell": {"a": 5.217, "b": 9.894, "c": 8.601, "beta": 124.42}, "sites": [["Zn", "2a", 0, 0, 0], ["H", "4e", 0.1207, 0.222, 0.5105], ["H", "4e", 0.4063, 0.576, 0.3351], ["H", "4e", 0.4186, 0.0481, 0.7295], ["H", "4e", 0.4605, 0.6103, 0.0996], ["P", "4e", 0.0978, 0.7157, 0.838], ["O", "4e", 0.0159, 0.1678, 0.8581], ["O", "4e", 0.1348, 0.6323, 0.3631], ["O", "4e", 0.1405, 0.1668, 0.6161], ["O", "4e", 0.4145, 0.6426, 0.9764], ["O", "4e", 0.4685, 0.0363, 0.2083]], "relaxed_in": "r²SCAN+rVV10", "starting_structure": "a calculated one from the Materials Project"}, "values": {"electron_mass_mₑ": 0.49, "electron_masses_by_direction_mₑ": {"along b": 0.47, "at 2° from c": 0.49, "at 2° from the normal to the bc plane": 0.53}, "electron_mass_within_layers_mₑ": 0.48, "electron_density_of_states_mass_mₑ": 0.49, "effective_density_of_conduction_states_at_300_K_per_cm3": 8.6e+18, "conduction_bottom_at": "Γ", "distance_to_the_next_conduction_band_eV": 1.65, "hole_mass_mₑ": 4.4, "hole_masses_by_direction_mₑ": {"along b": 2.7, "at 15° from c": 3.9, "at 15° from the normal to the bc plane": 20}, "hole_mass_within_layers_mₑ": 3.3, "hole_density_of_states_mass_mₑ": 9.6, "effective_density_of_valence_states_at_300_K_per_cm3": 7.4e+20, "valence_top_at": "zone-boundary point k = (0, 0.5, 0.5)", "distance_to_the_next_valence_band_eV": 0.0}, "ground_state": {"method": "r²SCAN+rVV10", "program": "dft", "energy_above_hull_meV_per_atom": 0, "magnetic_order": "none"}, "notes_on_the_results": {"notes": ["Two bands meet at the valence top.", "The remaining notes are on the crystal's structure and ground state.", "Learned potentials relaxed some other structures of this formula and put them higher, and DFT didn't calculate them, so one may still be lower."]}, "run_times": {"this_property": ["r²SCAN+rVV10 single point with band energies, 7 runs (42 atoms, 36 k-points): from 7 s (bands at 1 k-point) to 31 s (bands at 260 k-points) on 16 vCPUs (AMD EPYC), summing to 2.4 min.", "BoltzTraP2, band interpolation and Boltzmann transport (42 atoms, 7 bands, 586 irreducible k-points): 22 s on 4 vCPUs (Intel Xeon).", "Together these used 40 vCPU-minutes."]}}